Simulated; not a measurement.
{"property": "capture of carriers at a defect's level", "host": "monoclinic HfO₂", "formula": "HfO2", "space_group": "P2_1/c", "defect": "an interstitial Ta", "symbol": "Ta_i", "level": "(+4/+3)", "series": ["Capture at the levels of Ta_i in monoclinic HfO₂", "Capture at the (+4/+3) level of Ta_i in monoclinic HfO₂, alone and with a neighbouring defect", "Capture at the (+4/+3) level of interstitials in monoclinic HfO₂", "Capture at the (+4/+3) level of interstitial Ta, in several hosts"], "method": "Every value is calculated by DFT, and not measured, in our plane-wave PAW DFT code. Each is under its method's name: the screened hybrid HSE06; DD-r²SCAN, which is r²SCAN with a share of 1/ε∞ = 0.22 of unscreened exact exchange; the middle-range hybrid HISS; or plain r²SCAN, whose gap is too narrow. The cell has 144 sites, on r²SCAN's lattice, with one mean-value k-point and smooth cutoffs centred on 510 eV (HSE06 and HISS) and 540 eV (DD-r²SCAN and r²SCAN). Each charge's start came from a search of many sites, shapes and spins in r²SCAN and HSE06. HSE06 relaxed those starts. To find two states that a downhill path joins, one charge's structure is then given the other charge and relaxed. Each method relaxed both states at those spins, and followed each along the line through the minima, with closed shells kept unpolarised. Lower electronic states were searched for at both minima's structures, and not at the other points. The points take a looser SCF tolerance than the default, which moved a test's energy by under 0.2 meV. Where the carrier leaves its orbital on the defect, the difference of the two curves is extended as a straight line. Levels have Kumagai and Oba's correction (Phys. Rev. B 89, 195205), and count from that method's own band edges. The ions beyond the cell are added, as a second vibration that a point charge displaces, to the relaxation energies, Huang–Rhys factors, light, barriers and cross-sections. Cross-sections follow Alkauskas, Yan and Van de Walle (Phys. Rev. B 90, 075202), on each method's anharmonic curves. All take HSE06's electron–phonon coupling with the bands within 26 meV of the edge, uncorrected for the cell's charge, and a point charge's Sommerfeld factor at HSE06's harmonic mean mass. That analysis is by our own code. There is no spin–orbit coupling, dispersion term, vibrational entropy or narrowing of the gap by vibrations.", "lab_check": {"result": "This kind missed most of the marks that were set before it was compared with measurements. Only its levels passed. The figures are HSE06's, mostly for Si, Ge and GaN, and no gate oxide or silicon nitride was checked.", "levels": "Passed in HSE06 and DD-r²SCAN, and missed in the other two. 55 of 57 were found, and missed by 0.13 eV on average (10% of the gap), and by up to 0.67. DD-r²SCAN's missed by 0.13, HISS's by 0.18 and r²SCAN's by 0.28. Differences within a host missed by 0.14 eV, which is 90% of their mean size, though those over 0.2 eV had the right sign in 93% of pairs. The only three in oxides (Ga₂O₃ and ZnO) were all about 0.4 eV too shallow (34 to 71% of their depth). HSE06's gaps of GaN and AlN are 8% too narrow, and the other hybrids' 5 to 16% too wide. Oxides' gaps may be further off.", "relaxation_energies": "Missed. 20 were too large by 0.17 eV on average (53% of the measured mean), as an offset and not a factor, and the other hybrids' were larger still. In GaN about 0.07 eV of that comes from how the measured ones are defined. Changes within a host were good to 28%, and those over 0.1 eV had the right sign in 96% of pairs. Ten phonon energies were 37% too low, largely as they leave out the ions beyond the cell.", "light": "Missed. All 16 energies were too low, by 0.45 eV on average (17%; DD-r²SCAN's missed by 12% and HISS's by 11%) and by up to 1.3 in ZnO, though changes over 0.2 eV within a host all had the right sign. Ten widths in GaN were within 11% on average, but their order was unreliable.", "cross_sections": "Missed badly. 30 of 44 got a value. The 16 that release under three times their relaxation energy were off by a median factor of 10, and by up to 10⁵. The other 14 were off by a median factor of about 6,000, and by up to 10¹⁰ or more, nearly all too low, as were all 7 at attractive centres.", "barriers": "Missed. The cross-sections' own had a value for only 11, which missed by 0.02 eV on average, or as much as their size. Of the 16 classical barriers on the curves, 8 were under 0.1 eV, and the rest were 0.12 to 2.3 eV. So a high barrier or a small cross-section here doesn't show that the real capture is slow."}, "known_error": "A random sample, of 69 levels of 25 defects, was repeated in HSE06 in a cell about twice as large, at one k-point. In gaps over 2 eV the levels moved by 0.3% of the gap on average, the relaxation energies by 1.5% of their mean and the barriers by 5% of theirs. In narrower gaps those were 1.3%, 7% and 27%, the last mostly in a few cases. Cross-sections typically moved under twofold, but at worst by over 10⁵ (in Ge). By the later, fuller set of those repeats, about one in nine distances between the minima, and one in seven Huang–Rhys factors, moved by 10% or more. Searching 26 crossings in all coordinates changed their barriers by about 20% of their mean, and lowered 5 by over 0.1 eV. In a small cell, VASP's HSE06 repeated 172 sums of the two relaxation energies to 0.3% of their mean in the wider gaps, and to 0.5% in the narrower. In one more it ended in another electronic state, and was 55% higher. A barrier that rests on an extended curve is rough. Searching 47 defects again, with three times the random moves, found a state that was over 0.1 eV lower at 5 of their 154 stable charges (3%), all in oxides.", "definitions": "Q is the mass-weighted distance along the straight line from the higher charge's minimum (x = 0) to the lower's (x = 1). A charge's relaxation energy is its energy at the other's structure above its own minimum. Its phonon energy is from the cell's curvature along Q about that minimum, and its Huang–Rhys factor counts the phonons in its relaxation. A barrier on the curves is the least classical energy at which the two states meet, with the carrier at its band's edge. Tunnelling or a crossing off the line can make a real activation energy far lower, and a repulsive centre's field adds to it. Marcus's is (released − λ)²/4λ, for the mean relaxation energy λ, where the two are within twofold. A capture is inverted if it releases more than the final charge's relaxation energy. Light's energies are vertical ones, between the level and that band's edge. They're given where they lie in the gap and both charges keep the carrier on the defect, and don't show that it glows. A width is at half height, for a Gaussian. It takes one vibration along the line for all those in the cell, and so is narrower than they would give wherever soft and stiff ones both take part. A cross-section is for direct capture by many phonons alone, into one final structure, and is the coefficient over √(3kT/m), with the density-of-states mass. It leaves out capture through excited or hydrogen-like states, other vibrations, Auger capture and light, so a real one can be far larger. The carrier is taken to be in its band, though many oxides trap holes by themselves. A host's atom between the sites, with an empty site beside it, has sometimes just swung aside by about 1 Å, with its bonds whole. A small v is a vacancy.", "notes_with_values_in_HSE06_unless_they_name_another_method": ["In this host HSE06 traps a hole with no defect, about 0.11 eV from its band's edge. So a defect binds one only by as much as its level is deeper than that.", "Some of these results are doubtful; see the notes after them."], "band_gap_eV": {"HSE06": 5.72, "DD-r²SCAN": 6.58, "HISS": 6.58, "r²SCAN": 4.59}, "level_above_valence_band_eV": {"HSE06": 3.08, "DD-r²SCAN": 3.61, "HISS": 3.71, "r²SCAN": 2.35}, "distance_between_the_minima_u½Å": {"HSE06": 1.85, "DD-r²SCAN": 1.83, "HISS": 1.83, "r²SCAN": 1.85}, "longest_move_of_an_atom_Å": {"HSE06": 0.09, "DD-r²SCAN": 0.09, "HISS": 0.09, "r²SCAN": 0.1}, "part_of_each_relaxation_energy_from_ions_beyond_the_cell_eV": 0.28, "states": [{"charge": 4, "net_spin_μB": 1, "structure_in_HSE06": "One Ta lies between the sites, with 7 O at 1.96 to 2.29 Å and 1 Hf at 2.57 Å. Of the host's other atoms, these have drawn apart: Hf–O from 2.25 to 2.93 Å.", "relaxation_energy_eV": {"HSE06": 0.79, "DD-r²SCAN": 0.81, "HISS": 0.84, "r²SCAN": 0.75}, "phonon_energy_meV": {"HSE06": 36, "DD-r²SCAN": 37, "HISS": 38, "r²SCAN": 34}, "Huang_Rhys_factor": {"HSE06": 18.0, "DD-r²SCAN": 18.0, "HISS": 18.0, "r²SCAN": 17.0}}, {"charge": 3, "net_spin_μB": 0, "structure_in_HSE06": "One Ta lies between the sites, with 7 O at 2.02 to 2.34 Å and 1 Hf at 2.51 Å.", "relaxation_energy_eV": {"HSE06": 0.77, "DD-r²SCAN": 0.79, "HISS": 0.82, "r²SCAN": 0.72}, "phonon_energy_meV": {"HSE06": 34, "DD-r²SCAN": 35, "HISS": 37, "r²SCAN": 33}, "Huang_Rhys_factor": {"HSE06": 18.0, "DD-r²SCAN": 18.0, "HISS": 18.0, "r²SCAN": 17.0}}], "electron_capture": {"reaction": "Ta_i(+4) + e⁻ → Ta_i(+3)", "centre": "attractive", "energy_released_eV": {"HSE06": 2.64, "DD-r²SCAN": 2.97, "HISS": 2.87, "r²SCAN": 2.23}, "Marcus's_barrier_eV": {"HSE06": 1.1, "DD-r²SCAN": 1.47, "HISS": 1.25, "r²SCAN": 0.76}, "emitted_light_eV": {"HSE06": 1.87, "DD-r²SCAN": 2.18, "HISS": 2.05, "r²SCAN": 1.51}, "its_width_at_0_K_eV": {"HSE06": 0.47, "DD-r²SCAN": 0.48, "HISS": 0.49, "r²SCAN": 0.45}, "absorbed_light_that_frees_the_carrier_eV": {"HSE06": 3.43, "DD-r²SCAN": 3.79, "HISS": 3.71, "r²SCAN": 2.98}, "doubts_on_the_cross_section": "In HSE06 the capture releases over three times its relaxation energy, where one vibration gives far too little, and other routes usually take over. An attractive centre often captures much faster through its hydrogen-like states.", "direct_multiphonon_cross_section_at_300_K_cm²": {"HSE06": 6.2e-23, "DD-r²SCAN": "under 1e-24", "HISS": 4.9e-24, "r²SCAN": 2.2e-20}, "in_HSE06": {"coupling_eV_per_u½Å": 0.018, "coupling_taken_at": "Ta_i(+3)", "Sommerfeld_factor_at_300_K": 42.0, "coefficient_at_300_K_cm³_per_s": 5.8e-16, "cross_section_cm²": {"150 K": 1.2e-23, "450 K": 6.1e-22}, "its_activation_energy_near_300_K_eV": 0.11}}, "hole_capture": {"reaction": "Ta_i(+3) + h⁺ → Ta_i(+4)", "centre": "repulsive", "energy_released_eV": {"HSE06": 3.08, "DD-r²SCAN": 3.61, "HISS": 3.71, "r²SCAN": 2.35}, "Marcus's_barrier_eV": {"HSE06": 1.69, "DD-r²SCAN": 2.46, "HISS": 2.49, "r²SCAN": 0.89}, "emitted_light_eV": {"HSE06": 2.29, "DD-r²SCAN": 2.79, "HISS": 2.87, "r²SCAN": 1.6}, "its_width_at_0_K_eV": {"HSE06": 0.48, "DD-r²SCAN": 0.49, "HISS": 0.5, "r²SCAN": 0.47}, "absorbed_light_that_frees_the_carrier_eV": {"HSE06": 3.85, "DD-r²SCAN": 4.4, "HISS": 4.53, "r²SCAN": 3.07}, "doubts_on_the_cross_section": "In HSE06 the capture releases over three times its relaxation energy, where one vibration gives far too little, and other routes usually take over. A point charge overstates the repulsion of so heavy or weakly screened a carrier.", "direct_multiphonon_cross_section_at_300_K_cm²": {"HSE06": "under 1e-24", "DD-r²SCAN": "under 1e-24", "HISS": "under 1e-24", "r²SCAN": "under 1e-24"}, "in_HSE06": {"coupling_eV_per_u½Å": 0.0014, "coupling_taken_at": "Ta_i(+4)", "Sommerfeld_factor_at_300_K": 6.2e-08}}, "agreement_between_methods": {"the_level_lies": {"in the gap's upper half": "HSE06, DD-r²SCAN, HISS and r²SCAN"}, "the_lower_barrier_on_the_curves_is": {"the electron's": "HSE06, DD-r²SCAN and HISS", "the hole's": "r²SCAN"}, "the_electron's_capture_is": {"inverted": "HSE06, DD-r²SCAN, HISS and r²SCAN"}, "the_hole's_capture_is": {"inverted": "HSE06, DD-r²SCAN, HISS and r²SCAN"}, "range_of_λ_among_the_hybrids_as_percent_of_its_mean": 6}, "atoms_in_HSE06": {"orbital_that_takes_the_carrier": "By Löwdin's projections at x = 0.5 and one k-point, which can make like atoms differ, it has 47% on Ta1 (mostly d) and 22% on Hf1 (mostly d), and 1% on the half of the atoms that is furthest from the defect.", "bonds_and_near_distances_that_change_most_Å_from_+4_to_+3": ["O7–Hf3 2.576 → 2.479", "Hf2–O3 2.549 → 2.470", "O2–Ta1 1.976 → 2.045", "O1–Ta1 1.957 → 2.021", "O7–Hf1 2.325 → 2.267", "Hf1–Ta1 2.566 → 2.513"], "columns": "atom | place at x = 0, in Å from the defect's middle | move to x = 1, in Å | moments at x = 0 and 1, in μB | Bader charges likewise", "nearest_atoms": ["Ta1 | 0.00 0.00 0.00 | 0.00 0.03 0.01 | 0.49 0.00 | 2.58 2.25", "O1 | -1.21 -1.46 0.50 | -0.03 -0.04 0.01 | 0.03 0.00 | -1.33 -1.36", "O3 | 1.53 -1.16 -0.57 | 0.03 0.00 0.04 | 0.03 0.00 | -1.37 -1.38", "O4 | -0.28 1.76 -1.01 | 0.01 0.04 -0.02 | 0.03 0.00 | -1.34 -1.35", "O5 | -0.71 -0.59 -1.88 | 0.00 0.01 -0.01 | 0.01 0.00 | -1.36 -1.36", "O6 | 0.95 -0.89 1.79 | -0.01 0.01 0.02 | 0.00 0.00 | -1.40 -1.40", "O7 | 1.90 1.27 -0.17 | 0.04 0.03 -0.04 | 0.01 0.00 | -1.40 -1.40", "Hf1 | 1.20 0.44 -2.23 | -0.01 0.00 0.06 | 0.21 0.00 | 2.55 2.45", "Hf2 | 2.86 0.01 1.25 | -0.02 0.00 -0.02 | 0.01 0.00 | 2.75 2.75", "Hf3 | 3.26 3.07 -1.42 | -0.03 -0.02 0.00 | 0.01 0.00 | 2.76 2.76"]}, "curves_in_HSE06": {"columns": "x | Q in u½Å | the cell's energy in eV above its own minimum, of Ta_i(+4) | of Ta_i(+3). Brackets mark a point that the curve leaves out, as one charge's electrons are changing their state there or before it, and a dash one that wasn't obtained.", "points": ["-2.20 | -4.07 | 2.603 | (4.776)", "-1.62 | -3.00 | 1.404 | 3.275", "-1.07 | -1.98 | 0.604 | 2.059", "-0.52 | -0.96 | 0.142 | 1.119", "0.00 | 0.00 | 0.000 | 0.485", "0.25 | 0.46 | 0.032 | 0.273", "0.50 | 0.93 | 0.128 | 0.122", "0.75 | 1.39 | 0.288 | 0.030", "1.00 | 1.85 | 0.509 | 0.000", "1.54 | 2.84 | 1.192 | 0.140", "2.11 | 3.91 | 2.225 | 0.600", "2.70 | 4.99 | 3.592 | 1.400", "3.31 | 6.13 | 5.358 | 2.600"]}, "host_crystal": {"primitive_cell_Å": ["5.1136 0.0000 -0.0068", "0.0000 5.1816 0.0000", "-0.8647 0.0000 5.2237"], "supercell_matrix": [[-1, 2, -1], [1, 2, 1], [2, -1, -1]], "nearest_image_Å": 12.4, "means_over_directions_in_r²SCAN": {"optical_permittivity": 4.55, "static_permittivity": 17.6, "mean_longitudinal_optical_phonon_meV": 83}, "masses_of_one_band_and_valley_in_HSE06": {"electron": {"density_of_states": 1.6, "harmonic_mean": 1.3}, "hole": {"density_of_states": 3.1, "harmonic_mean": 2.7}}}, "notes_on_the_results": {"notes_with_values_in_HSE06_unless_they_name_another_method": ["In the search for starts Ta_i(+3) had another spin within 0.1 eV, so its spin is undecided.", "In HSE06, DD-r²SCAN and HISS the charge correction of Ta_i(+4) is large or fits poorly, so the level is less sure."]}, "run_times": ["HSE06 relaxation and search for lower electronic states in our DFT code, 3 runs (145 atoms): 31 to 55 s each on one H100.", "HSE06 in our DFT code: both charges' relaxations, the points of both curves, and the searches for lower electronic states (145 atoms): 282 s on one H100.", "HSE06 relaxation of the perfect supercell, and band edges in the primitive cell, in our DFT code (144 atoms): 19 s on one H200.", "HSE06 electron–phonon couplings with the band edges in our DFT code (145 atoms): 171 s on one H100.", "DD-r²SCAN in our DFT code: both charges' relaxations, the points of both curves, and the searches for lower electronic states (145 atoms): 396 s on one H100.", "DD-r²SCAN relaxation of the perfect supercell, and band edges in the primitive cell, in our DFT code (144 atoms): 17 s on one H200.", "HISS in our DFT code: both charges' relaxations, the points of both curves, and the searches for lower electronic states (145 atoms): 366 s on one H100.", "HISS relaxation of the perfect supercell, and band edges in the primitive cell, in our DFT code (144 atoms): 49 s on one H200.", "r²SCAN in our DFT code: both charges' relaxations, the points of both curves, and the searches for lower electronic states (145 atoms): 1,406 s on 32 vCPUs (Intel Xeon).", "r²SCAN relaxation of the perfect supercell, and band edges in the primitive cell, in our DFT code (144 atoms): 20 s on 32 vCPUs (AMD EPYC)."]}